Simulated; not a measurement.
{"formula": "Ba3La2UAs6", "space_group": "C2/m", "property": "band gap", "method": {"name": "HSE06, without phonons or spin–orbit coupling, but for the values that name the coupling", "program": "dft", "known_error": "In our three tests on gaps that end in an empty f level, HSE06 without spin–orbit coupling lay 0 to 1.1 eV above the measured optical gap."}, "notes": ["HSE06's band edges were sought on its k-mesh, at points where the ground state's bands lie at or near their edges, and where its own levels pointed to a narrower gap. So a place that symmetry doesn't fix is usually taken from those bands, and is only rough.", "The change that spin–orbit coupling makes to the gap is from HSE06 made self-consistent with it.", "Coordinates of k are in the reciprocal axes of the conventional cell."], "structure": {"cell": {"a": 7.632, "b": 13.202, "c": 7.884, "beta": 108.84}, "sites": [["Ba", "2a", 0, 0, 0], ["Ba", "4g", 0, 0.3286, 0], ["La", "4h", 0, 0.1659, 0.5], ["U", "2d", 0, 0.5, 0.5], ["As", "4i", 0.2658, 0, 0.7109], ["As", "8j", 0.2226, 0.3469, 0.7092]], "relaxed_in": "r²SCAN+rVV10", "starting_structure": "a calculated one from the Alexandria database"}, "values": {"band_gap_eV": 1.03, "gap_type": "indirect", "valence_top_at": "near k = (0.14, 1, 0.36)", "conduction_bottom_at": "zone-boundary point k = (0, 1, 0)", "least_direct_gap_eV": 1.1, "least_direct_gap_at": "zone-boundary point k = (0.5, 0.5, −0.5)", "band_gap_with_spin_orbit_eV": 0.98, "least_direct_gap_with_spin_orbit_eV": 1.09}, "ground_state": {"method": "r²SCAN+rVV10", "program": "dft", "energy_above_hull_meV_per_atom": 41, "band_gap_eV": 0.64, "band_gap_with_spin_orbit_eV": 0.55, "magnetic_order": "none"}, "notes_on_the_results": {"notes": ["The coupling changes the ground state's gap by at most a third, and on average narrows its direct gaps by under a third of the least one, so the bands are taken not to be inverted by it."]}, "run_times": {"this_property": ["HSE06 single point with band energies, 3 runs (12 atoms): from 93 s (18 k-points, bands at 7 k-points) to 4.4 min (3×3×3 k-mesh, bands at 7 k-points) on 16 vCPUs, summing to 9.5 min.", "HSE06+SOC single point with band energies (12 atoms, 3×3×3 k-mesh, bands at 4 k-points): 23 min on 32 vCPUs (Intel Xeon).", "Together these used 15 vCPU-hours."]}}